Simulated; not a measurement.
{"step": "Rh(EtCp)(cod)* → Rh(cyclo[CCH2CH2CHCHCH2CH2CH])(EtCp)* + H*", "covered_by": "NH*, 14 in the cell, or 7.9 a nm²", "abbreviations": {"EtCp": "ethylcyclopentadienyl, C7H9", "cod": "1,5-cyclooctadiene, C8H12"}, "face": "Rh(211)", "about": "Part of a network of reactions for the thermal atomic layer deposition of Rh on itself. The slab was cut from the crystal at rev-vdW-DF2's lattice (a = 3.811 Å), and is 8.4 Å thick, with its lowest 50% of atoms held. It has (111) terraces three atoms wide, between (100) steps. In rev-vdW-DF2's tests of this slab with Cl, CO and an adatom, a finer k-mesh than the energies' moved an energy of adsorption by up to 0.02 eV (1.3%), a wider cell (where the site was the same) by 0.006 eV (0.4%), and more held layers by 0.03 eV (1.7%), where the percentages are of those energies' mean size. The clean slab has no moment in rev-vdW-DF2, but r²SCAN+rVV10 has a magnetic state that is 2 meV an atom lower, which isn't used.", "method": "Plane-wave PAW DFT in our DFT code. rev-vdW-DF2 made the structures and vibrations, from starts that learned potentials proposed, and r²SCAN+rVV10, optB88-vdW and RPBE are single points on those structures. optB88-vdW is close kin to rev-vdW-DF2, so their agreement shows little. RPBE has no dispersion, so it binds large fragments too weakly, to the slab and to each other. A star marks what is adsorbed. Energies are electronic, with no zero-point energy unless they say so. PET-MAD ran with D3 dispersion. The slab is Rh120, with its lowest 60 atoms held, in a cell of 1.78 nm² by 30 Å, with a dipole correction. Its k-mesh is 2×2 shifted for structures and 2×2 shifted for energies, which are extrapolated from a Gaussian smearing of 0.2 eV. Each energy had a search for lower electronic states. rev-vdW-DF2's also tested for a magnet, and the other methods have spin only where it found one. In a bond or a structure the slab's atoms are marked (s) and the layer's (l), and z is from the slab's highest atom under the layer alone. Atoms count as bonded within 1.22 times the sum of their covalent radii plus 0.1 Å, and hollows of different stacking aren't told apart. Wavenumbers are with the slab held still, so by the reduced mass the stretch of a bond to one of its atoms is too low, by up to about half where that atom is much the lighter. The layer is held still too, so the stretch of a heavy atom's bond to one of its light atoms can be several times too low. The layer's copies are spectators, and whatever the equation names is added to them. Every structure has that same count, which stay whole on the slab but are arranged anew, and its energy is taken against the layer alone, as its own search arranged it, which needn't be the lowest way. What is added can squeeze the spectators into the rest of a small cell, which can cost more than on a wide face at this coverage. Only a metal atom that is added, bare or in a complex, may bond to spectators, and not if one of its ligands is their like. Any other bond to one counts as another species, and so as another step. Whether such a layer would form, or last at a process's temperature, isn't tested here. Each reactant and product is at its lowest found, in a cell of its own with the whole layer. But Rh(EtCp)(cod)* was sought by landing the free molecule, so a lower form may lie behind a barrier. A path may pass through such a form, and the values still count from the given one.", "the_layer_alone_in_rev-vdW-DF2": {"copies_by_their_bonds": {"N to 3 Rh": 10, "N to 4 Rh": 4}}, "search": "The learned potential PET-MAD began 18 scans and 40 guesses with the bonds half made, tried tops in 112 further arrangements of the spectators, and refined the lowest. DFT tried 3 of its lowest paths, and a lower one may exist. Moves between sites, of the spectators too, are taken to be faster than the step.", "known_errors": ["Against 15 barriers of small molecules on Ru, Rh, Ir and NiAl, derived from measurements (three are those of functionals that match molecular beams, one of them RPBE), the mean absolute error was 0.41 eV (46% of the mean size) in rev-vdW-DF2, 0.50 (55%) in r²SCAN+rVV10, 0.35 (39%) in optB88-vdW and 0.16 (18%) in RPBE. On average rev-vdW-DF2 put the 7 from the gas 0.56 eV (77%) too low, the 5 splittings on the surface 0.29 eV (31%) too low and the 3 recombinations 0.28 eV (22%) too high. In rev-vdW-DF2, 29 differences between them of over 0.2 eV (0.87 on average) were 58% off, and 86% had the right sign. So rev-vdW-DF2 missed our pass mark (0.2 eV and 25%, with differences under 50% off and 85% right in sign). RPBE met it. Trends between faces are barely tested. No measured case had a halogen, a precursor or a large ligand, or was on Mo or a silicide.", "In all 26 whole reactions that were checked against tabulated enthalpies (of metal halides, carbonyls and RuO₄), all four methods put the way from the gaseous precursor to the film too far uphill, by a mean 1.6 to 1.9 eV a molecule (47% to 57% of the mean size). Their spread doesn't show this error, and how it's shared among the steps is unknown.", "That check is of clean faces. Among spectators only two values were checked, water's binding among O on Ru and CO's barrier to burning among O on Rh (with 0.44 of a layer, against the measured 0.5), and the mean absolute error was 0.18 eV (20% of the mean size) in rev-vdW-DF2, 0.33 (37%) in r²SCAN+rVV10, 0.18 (21%) in optB88-vdW and 0.27 (30%) in RPBE. These are too few for a pass.", "A lower arrangement may exist. A fragment that is no step's reactant has seldom had such a start.", "Of 161 random states and tops on covered faces, a search twice as long from another seed found one lower by over 0.1 eV for 29 (18%), by 1.12 eV at most, and only a higher one for 25. It found one for 1 of the 2 that had none.", "In 14 random cases with no spin in the narrower cells, VASP's r²SCAN+rVV10 gave the saddles' heights over their two ends within 0.008 eV of this program's on average (1.0% of their mean size), and 0.04 eV at worst."], "outcome": "The top is a saddle that was converged on DFT's forces, with a negative curvature along its mode. DFT relaxations from its two sides gave the structures before and after it. Those could stop at 0.05 eV/Å, so either may be a shelf and no true minimum.", "top_above_the_reactants_eV": {"covered": {"rev-vdW-DF2": 0.65, "r²SCAN+rVV10": 0.59, "optB88-vdW": 0.69}, "clean": {"rev-vdW-DF2": 0.47, "r²SCAN+rVV10": 0.46, "optB88-vdW": 0.55, "RPBE": 0.61}}, "top_above_the_free_molecule_eV": {"covered": {"rev-vdW-DF2": -0.31, "r²SCAN+rVV10": -0.66, "optB88-vdW": -0.47, "RPBE": 1.67, "range": "2.33 eV, 300% of their mean size (0.35 eV without RPBE)", "signs": "differ, but only by RPBE's"}, "clean": {"rev-vdW-DF2": -2.77, "r²SCAN+rVV10": -3.43, "optB88-vdW": -2.61, "RPBE": 0.92}}, "rise_of_the_top_from_the_clean_face_eV": {"rev-vdW-DF2": 2.46, "r²SCAN+rVV10": 2.77, "optB88-vdW": 2.14, "RPBE": 0.75, "range": "2.02 eV, 100% of their mean size (0.63 eV without RPBE)", "signs": "agree"}, "rates": {"about": "By transition-state theory, at kT/h over the highest in free energy of the top and the two sides, with no tunnelling, diffusion or count of equivalent paths. Where two fragments meet, a constant is per site, and is to be multiplied by both coverages. The adsorbate's atoms vibrate harmonically on a rigid slab, with imaginary modes and those under 50 cm⁻¹ raised to that, which understates the entropy of what is loosely bound. They leave out the layer's own vibrations and the entropy of its arrangements. The products apart have no energy here, so no rise to them is counted.", "°C": [200, 300, 400], "forward": {"rev-vdW-DF2_zero_point_change_to_the_top_eV": -0.17, "rev-vdW-DF2_prefactor_over_the_top_at_300_°C_per_s": "2.7e+12", "log10_rate_constant_per_s": {"rev-vdW-DF2": [7.2, 8.2, 8.9], "r²SCAN+rVV10": [7.9, 8.7, 9.3], "optB88-vdW": [6.9, 7.9, 8.6], "RPBE": [2.8, 4.6, 5.8], "range": [5.1, 4.1, 3.5], "range_without_RPBE": [1.0, 0.8, 0.7]}}, "from_the_gas": {"about": "Of an ideal gas that is trapped at every collision, and then either leaves or takes this step, on 15 sites a nm². It assumes a free way to where the path begins, which may be a ready hole in the layer, so the real chance may be orders of magnitude lower.", "collisions_per_site_and_s_at_10_Pa": [4600.0, 4200.0, 3900.0], "log10_chance_per_collision_if_the_way_in_is_free": {"rev-vdW-DF2": [-1.4, -2.0, -2.4], "r²SCAN+rVV10": [0.0, 0.0, -0.2], "optB88-vdW": [-0.2, -0.7, -1.3], "RPBE": [-22.5, -19.4, -17.3], "range": [22.5, 19.4, 17.1], "range_without_RPBE": [1.4, 2.0, 2.2]}}}, "in_rev-vdW-DF2": {"apart": {"Rh(EtCp)(cod)*": "no bond to the slab"}, "along_the_path": {"before": {"eV_against_the_top_on_the_structures_mesh": -0.6, "parting_C20–H21_Å": 1.12, "bonded": "no bond to the slab"}, "top": {"eV_against_the_top_on_the_structures_mesh": 0.0, "parting_C20–H21_Å": 1.6, "bonded": "C to 1 Rh; H to 2 Rh"}, "after": {"eV_against_the_top_on_the_structures_mesh": -0.23, "parting_C20–H21_Å": 2.33, "bonded": "C to 1 Rh; H to 2 Rh"}}, "at_the_top": {"bonds_to_the_slab_Å": {"C20–Rh(s)": [2.21], "H21–Rh(s)": [1.7, 1.97]}, "own_bonds_Å": {"C2–C6": 1.53, "Rh1–C9": 2.32, "C6–C9": 1.5, "Rh1–C10": 2.23, "C9–C10": 1.45, "Rh1–C12": 2.26, "C10–C12": 1.43, "Rh1–C14": 2.21, "C12–C14": 1.43, "Rh1–C16": 2.3, "C9–C16": 1.42, "C14–C16": 1.44, "Rh1–C18": 2.11, "Rh1–C20": 2.18, "C18–C20": 1.43, "C20–C22": 1.52, "C22–C25": 1.54, "Rh1–C28": 2.11, "C25–C28": 1.52, "Rh1–C30": 2.11, "C28–C30": 1.43, "C30–C32": 1.52, "C18–C35": 1.53, "C32–C35": 1.54}, "bader_charge_e": -0.12, "bader_charges_e": {"Rh1": 0.5, "C2": 0.03, "C6": 0.07, "C9": -0.07, "C10": -0.12, "C12": -0.11, "C14": -0.14, "C16": -0.11, "C18": -0.08, "C20": -0.21, "C22": 0.06, "C25": 0.05, "C28": -0.09, "C30": -0.08, "C32": 0.06, "C35": 0.05}, "work_function_eV": {"the_layer_alone": 3.48, "with_it": 3.43}, "wavenumbers_cm-1": "838i 32 37 45 56 69 75 99 113 128 135 163 194 223 235 242 261 293 304 321 350 367 380 400 418 444 485 517 577 579 601 625 680 682 692 756 763 774 789 800 813 817 845 846 863 874 891 894 915 957 965 970 984 998 1010 1028 1042 1047 1053 1061 1072 1138 1160 1168 1183 1199 1213 1215 1243 1247 1272 1275 1297 1300 1309 1341 1344 1349 1360 1363 1380 1419 1425 1428 1434 1437 1445 1451 1458 1460 1472 2882 2893 2907 2924 2937 2943 2943 2945 2946 2966 2971 2991 3004 3016 3017 3019 3079 3109 3123 3131", "to_the_nearest_spectators_Å": ["H19–H(l) 1.84", "H24–H(l) 2.04", "H17–H(l) 2.25"], "structure_Å": "Rh1 0.00 0.00 3.64; C2 3.42 -0.64 5.62; H3 3.92 -0.90 6.57; H4 4.21 -0.55 4.85; H5 2.76 -1.47 5.33; C6 2.63 0.66 5.75; H7 3.31 1.48 6.03; H8 1.91 0.57 6.59; C9 1.88 1.05 4.51; C10 0.74 1.94 4.46; H11 0.29 2.42 5.33; C12 0.37 2.16 3.10; H13 -0.43 2.80 2.73; C14 1.20 1.29 2.31; H15 1.15 1.14 1.23; C16 2.16 0.66 3.18; H17 2.94 -0.02 2.86; C18 -0.15 -1.94 2.83; H19 0.80 -2.16 2.33; C20 -1.10 -1.13 2.14; H21 -0.94 0.11 1.13; C22 -2.57 -1.16 2.53; H23 -3.07 -0.34 1.99; H24 -3.02 -2.09 2.14; C25 -2.86 -1.03 4.04; H26 -3.79 -0.47 4.18; H27 -3.04 -2.03 4.48; C28 -1.74 -0.33 4.80; H29 -2.03 0.60 5.29; C30 -0.64 -1.04 5.37; H31 -0.17 -0.58 6.25; C32 -0.43 -2.54 5.26; H33 -1.12 -3.08 5.94; H34 0.59 -2.76 5.62; C35 -0.58 -3.03 3.81; H36 0.03 -3.93 3.65; H37 -1.62 -3.33 3.60; Rh(s) -0.85 -1.10 -0.06; Rh(s) -1.43 1.47 -0.20; H(l) 1.59 -1.99 0.68; H(l) -4.61 -1.77 0.90; H(l) 4.24 -1.46 1.71"}}, "notes": ["Rh(EtCp)(cod)* is bound differently on the clean face (Rh to 5 Rh; C to 1 Rh (×5)), so the two faces' values are of unlike states.", "The two faces' tops are bound in unlike ways, so their difference includes a change of path.", "In RPBE the reactant lies above the free molecule at this structure, so barriers and rates from that state mean little there."], "doubts": ["The barrier to getting through the layer from the gas has no estimate here, and may be what limits this step.", "Some of these results are doubtful; see the notes after them."], "notes_on_the_results": {"doubts": ["Rh(EtCp)(cod)* on the clean face has a ring that lies on the slab, and holds its Rh by only one carbon, so it's well on the way to splitting.", "In rev-vdW-DF2 1 of 5 starts of Rh(EtCp)(cod)* on the clean face didn't stay as they were. The lowest of those became Rh(cod)* + (EtCp)*, 1.08 eV below the given state, which may be short-lived."]}, "run_times": ["a search for a fragment's layers with the learned potential PET-MAD (200 atoms): 6,459 s on 16 vCPUs (Intel Xeon).", "anneals by molecular dynamics, and relaxations with a learned potential, and not DFT (148 atoms): 104 s on one shared H100.", "relaxations with a learned potential, and not DFT (148 atoms): 1 s on one shared H100.", "rev-vdW-DF2 relaxation of a slab in our DFT code, 4 runs (148 atoms): 178 to 219 s each on 16 vCPUs (AMD EPYC).", "rev-vdW-DF2 single point on a slab in our DFT code, with a search for lower electronic states, 4 runs (148 to 185 atoms): 140 to 2,606 s each on 16 vCPUs (AMD EPYC, Intel Xeon).", "a search for a fragment's poses with the learned potential PET-MAD (157 atoms): 3,440 s on 16 vCPUs (AMD EPYC).", "a search for a step's saddles with the learned potential PET-MAD, 2 runs (157 to 185 atoms): 1,781 to 3,326 s each on 16 vCPUs (Intel Xeon).", "a search for a fragment's poses among spectators with the learned potential PET-MAD (185 atoms): 3,024 s on 16 vCPUs (Intel Xeon).", "rev-vdW-DF2 search for a saddle and its ends in our DFT code, with the learned potential PET-MAD choosing the steps (185 atoms): 5,718 s on 16 vCPUs (AMD EPYC).", "r²SCAN+rVV10 single point on a slab in our DFT code, with a search for lower electronic states, 2 runs (148 to 185 atoms): 606 to 681 s each on 16 vCPUs (Intel Xeon).", "optB88-vdW single point on a slab in our DFT code, with a search for lower electronic states, 2 runs (148 to 185 atoms): 141 to 209 s each on 16 vCPUs (AMD EPYC, Intel Xeon).", "RPBE single point on a slab in our DFT code, with a search for lower electronic states, 2 runs (148 to 185 atoms): 165 to 284 s each on 16 vCPUs (Intel Xeon).", "rev-vdW-DF2 force constants of an adsorbate by finite differences in our DFT code, 7 runs (185 atoms): 2,123 to 7,207 s each on 16 vCPUs (AMD EPYC, Intel Xeon)."]}